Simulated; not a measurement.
{"formula": "ZnSi2P3", "space_group": "Imm2", "property": "orbital make-up of the electronic states", "method": {"name": "r²SCAN, with Löwdin's projections of the states", "program": "our DFT code", "known_error": "In our tests on 61 crystals, our DFT code and VASP agreed within 0.05 eV on a centre and 1 point on a share nine times in ten, but another choice of orbitals often changes a share by 10 to 60% of itself, and typically moves a centre by 0.1 eV, or by 0.3 for an early metal's d and 0.7 for a metal's p."}, "notes": ["Our DFT code projects the states on free atoms' orbitals, made orthogonal by Löwdin's method, and our own script averages over energy, so counts and shares are approximate.", "A shell's centre is the mean energy of the middle 80% of its filled states, over all its element's atoms, and its marks are the means around their 10% and 90% points. Its count includes its share of the bonds, so a formally empty shell has one too.", "In our tests against measurement (in arXiv:1505.05245 and arXiv:2007.11150), r²SCAN put the d states of Zn and Cd 1.6 to 3.2 eV too high.", "Energies are from the Fermi level, and states are counted down to −17 eV. A shell may have gaps between its marks, so its centre is a mean and needn't be a level. Weight in a distant band can pull a mark far out, and the centre too.", "Densities of states are of both spins, and are converged to about 5%, except beside narrow peaks and in dips. Those at the Fermi level are averaged over about 0.1 eV, so beside a steep edge they take in its tail.", "The rest of the states lies in shells that aren't named, such as most elements' outer s, or in no orbital, as between the atoms. Most metals' empty p shells aren't projected on, so their neighbours' counts and shares take in part of that weight."], "values": {"filled_shells": {"Zn 3d": {"electrons_per_atom": 10.0, "centre_eV": -8.16, "lower_mark_eV": -8.5, "upper_mark_eV": -7.6}, "Si 3p": {"electrons_per_atom": 2.5, "centre_eV": null, "lower_mark_eV": null, "upper_mark_eV": -2.3}, "P 3p": {"electrons_per_atom": 3.9, "centre_eV": -4.8, "lower_mark_eV": -8.7, "upper_mark_eV": -2.4}}, "states_at_the_fermi_level_per_eV_per_atom": 0.17, "mean_states_per_eV_per_atom_in_ranges_from_the_fermi_level": {"−1.5 to 0 eV": 0.11, "−0.3 to 0 eV": 0.19, "0 to 0.3 eV": 0.16, "0 to 1.5 eV": 0.29}, "shares_at_the_fermi_level_percent": {"Si 3p": 36, "P 3p": 26, "the rest": 37}, "states_at_the_fermi_level_per_eV_per_atom_of_its_element": {"Zn 3d": 0.005, "Si 3p": 0.19, "P 3p": 0.092}}, "structure": {"cell": {"a": 4.094, "b": 11.063, "c": 4.955}, "sites": [["Zn", "2a", 0, 0, 0], ["Si", "4d", 0, 0.3309, 0.003], ["P", "2b", 0, 0.5, 0.2584], ["P", "4d", 0, 0.1721, 0.2902]], "relaxed_in": "r²SCAN", "starting_structure": "a calculated one from the Alexandria database"}, "ground_state": {"method": "r²SCAN", "program": "our DFT code", "energy_above_hull_meV_per_atom": 106, "magnetic_order": "none"}, "notes_on_the_results": {"notes": ["Part of Si 3p lies far down, among the s bands, which pull its lower mark down to −12.8 eV, and can pull its centre too, which comes out at −6.48 eV, so neither is given as a value.", "Within 1.5 eV of the Fermi level the density of states, per eV and atom and averaged over about 0.1 eV, is highest (0.50) at the upper end of that range. Within 1.5 eV of the Fermi level it is lowest (0.047) at the lower end of that range."]}, "run_times": {"this_property": ["Our DFT code, r²SCAN single point with density of states (6 atoms, 9×9×9 k-mesh, 17×17×17 k-mesh for the density of states): 15 s on 16 vCPUs (AMD EPYC)."]}}